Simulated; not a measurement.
{"material": "Pb(111) on YPO₄(100) (zircon structure)", "family": "metal films on oxides and halides", "design": {"metal": "Pb(111)", "substrate": "YPO4(100)"}, "interface": "Pb(111) on YPO₄(100) (zircon structure)", "metal_structure": "fcc", "model": "A clean film on a clean face, at 0 K. It is strained to a common cell with at least six of its atoms to a layer, and never to a smaller one or a multiple of that, even where the two lattices match, so it usually meets the face at many different sites. The work of adhesion is the work to part them, or twice the metal's surface energy if that is less. The contact angle follows from it by the Young–Dupré equation.", "method": "r²SCAN+rVV10 with PAW at 450 eV, in the DFT code. The learned potential PET-MAD searched for the face's reconstruction and the film's placing, and DFT relaxed the lowest that it found, with the ceramic's lower half held and the film's outer layers rigid. There is no dipole correction. Each material's crystal and surface energy, and an insulator's band edges, were calculated once beforehand, and aren't among this design's timed runs.", "check_against_measurements": {"summary": "The work of adhesion was compared with published wetting, mostly read at second hand (Harding 1970, Ogino 1973, Li 1992, Gladkikh 2015, and others). Nearly all is of liquid drops, whose works were divided by 0.78, the median ratio of the liquids' measured tensions to the calculated surface energies. On 46 pairs, changes were 0.73 J/m² off, against 0.84 for predicting none, but changes of substrate alone were no better than predicting none, and Fe, Co and Ni on silica came out about 1 J/m² too low. So the least change is supported only for a change of metal. A single contact angle, fitted to all pairs, does better, at 0.60. Pairs that reacted in the laboratory were left out, though some are allowed here, such as Ti on MgO. The angle was not scored, and the height and the barrier are unchecked. Three pairs that were found later, on Y₂O₃ and BaTiO₃, were missed by 0.4 to 0.6 J/m², and leave those figures nearly as they are. Only 16 of the listed crystals were compared, so the rest are unchecked, as are films of Sb, Bi and compounds.", "properties": {"work of adhesion": {"bar": "missed, with an error in a change of 0.73 J/m² where at most 0.45 was allowed, and 73% of signs right where 80% were needed", "least_change_taken_as_resolved": "0.8 J/m²"}}, "failed": {"a work of adhesion's change between two substrates": "an error in a change of 0.68 J/m², against a bar of 0.45 and 0.60 for predicting no change"}}, "known_limit": "The work to part is the strained film's, while the metal's surface energy is the unstrained one. The contact angle, the cap on the work of adhesion and any interface energy therefore mix the two, and may be biased where the strain changes the film's area by over 5%, as it does in this cell. The size of that bias wasn't calculated.", "warnings": ["To fit the cell, the film is strained by over 7% in one direction, far more than a thick film would hold. The work to part is that strained film's, while the metal's surface energy, which sets the contact angle and caps the work of adhesion, is the unstrained one."], "work_of_adhesion_J_per_m2": 0.46, "work_to_part_J_per_m2": 0.46, "work_to_part_before_sides_relax_J_per_m2": 0.52, "work_to_part_by_PET_MAD_J_per_m2": 0.25, "given_back_as_sides_relax_J_per_m2": {"film": 0.03, "ceramic": 0.03}, "contact_angle_degrees": 90, "metal_surface_energy_J_per_m2": 0.47, "ceramic_surface_energy_mean_of_both_faces_J_per_m2": 0.93, "first_layer_above_highest_ceramic_atom_angstrom": 2.5, "first_layer_to_nearest_ceramic_atom": {"Pb–O": {"least_angstrom": 2.84, "mean_angstrom": 3.2, "film_atoms": 13, "film_atoms_near_the_least": 6, "near_means_within_angstrom": 0.35}, "Pb–P": {"least_angstrom": 3.81, "mean_angstrom": 4.21, "film_atoms": 13, "film_atoms_near_the_least": 7, "near_means_within_angstrom": 0.35}, "Pb–Y": {"least_angstrom": 3.48, "mean_angstrom": 4.19, "film_atoms": 13, "film_atoms_near_the_least": 5, "near_means_within_angstrom": 0.35}}, "in_the_top_angstrom_of_a_cell_of_the_bare_face": "2 O", "area_angstrom2": 124.2, "film_principal_strains": [-0.0101, -0.0921], "angle_as_laid_between_film_shortest_in_plane_bond_and_face_shortest_repeat_degrees": 9.3, "k_mesh": [3, 2, 1], "electron_barrier_with_HSE06_edges_eV": 3.38, "ceramic_HSE06_gap_on_its_mesh_eV": 7.91, "barrier_range_over_the_middle_atoms_eV": 0.16, "barrier_definition": "The bulk's HSE06 conduction edge, lined up on the electrostatic potential at the slab's middle atoms, less the slab's r²SCAN+rVV10 Fermi level. The range is the span of those atoms' line-ups. That span is between single sites of a thin, relaxed slab, and isn't the mean's error. In 173 test designs the innermost atoms alone moved the mean by at most about 0.25 eV.", "bulk_HSE06_and_r2SCAN_edges_seconds_on_16_CPUs": 46, "crystals": ["YPO₄ is indexed in I41/amd, with a = 6.876 Å, c = 6.019 Å, as DFT relaxed it. It started from the Crystallography Open Database's entry 1530427, which PET-MAD relaxed first."], "structure_relaxed_by_PET_MAD": {"cell_angstrom": [[6.019, 6.876, 0.0], [-12.038, 6.876, 0.0], [0.0, 0.0, 32.033]], "elements": ["O", "O", "O", "O", "O", "O", "P", "P", "P", "O", "O", "O", "O", "O", "O", "O", "O", "O", "Y", "Y", "Y", "Y", "Y", "Y", "P", "P", "P", "O", "O", "O", "O", "O", "O", "O", "O", "O", "O", "O", "O", "O", "O", "O", "P", "P", "P", "O", "O", "O", "O", "O", "O", "O", "O", "O", "Y", "Y", "Y", "Y", "Y", "Y", "P", "P", "P", "O", "O", "O", "O", "O", "O", "O", "O", "O", "O", "O", "O", "O", "O", "O", "P", "P", "P", "O", "O", "O", "O", "O", "O", "O", "O", "O", "Y", "Y", "Y", "Y", "Y", "Y", "P", "P", "P", "O", "O", "O", "O", "O", "O", "O", "O", "O", "Pb", "Pb", "Pb", "Pb", "Pb", "Pb", "Pb", "Pb", "Pb", "Pb", "Pb", "Pb", "Pb", "Pb", "Pb", "Pb", "Pb", "Pb", "Pb", "Pb", "Pb", "Pb", "Pb", "Pb", "Pb", "Pb", "Pb", "Pb", "Pb", "Pb", "Pb", "Pb", "Pb", "Pb", "Pb", "Pb", "Pb", "Pb", "Pb", "Pb", "Pb", "Pb", "Pb", "Pb", "Pb", "Pb", "Pb", "Pb", "Pb", "Pb", "Pb", "Pb"], "positions_angstrom": [[-2.498, 10.314, 5.5], [-8.517, 10.314, 5.5], [-2.498, 3.437, 5.5], [-2.018, 6.876, 5.5], [-8.037, 6.876, 5.5], [4.0, 6.876, 5.5], [-1.488, 10.315, 6.621], [-7.507, 10.315, 6.621], [-1.488, 3.439, 6.621], [-4.031, 8.064, 6.608], [-10.05, 8.064, 6.608], [1.987, 8.064, 6.608], [-0.482, 9.127, 6.607], [-6.501, 9.127, 6.607], [-0.482, 2.251, 6.607], [-6.502, 4.627, 6.606], [-6.502, 11.503, 6.606], [-0.484, 4.627, 6.606], [-4.421, 10.315, 6.745], [1.598, 3.438, 6.745], [-4.421, 3.438, 6.745], [-6.113, 6.877, 6.743], [5.924, 6.877, 6.743], [-0.094, 6.877, 6.743], [-3.027, 6.876, 6.622], [-9.046, 6.876, 6.622], [2.992, 6.876, 6.622], [-4.032, 12.565, 6.609], [1.987, 5.688, 6.609], [-4.032, 5.688, 6.609], [-2.133, 6.876, 7.91], [-8.152, 6.876, 7.91], [3.885, 6.876, 7.91], [-2.38, 10.314, 7.911], [-8.399, 10.314, 7.911], [-2.38, 3.438, 7.911], [-5.48, 6.876, 8.936], [-11.499, 6.876, 8.936], [0.538, 6.876, 8.936], [-5.053, 10.316, 8.935], [0.966, 3.439, 8.935], [-5.053, 3.439, 8.935], [-4.514, 6.876, 10.14], [-10.533, 6.876, 10.14], [1.505, 6.876, 10.14], [-6.978, 4.644, 10.14], [-6.978, 11.52, 10.14], [-0.959, 4.644, 10.14], [-9.574, 5.671, 10.14], [2.463, 5.671, 10.14], [-3.556, 5.671, 10.14], [-3.556, 8.082, 10.14], [-9.574, 8.082, 10.14], [2.463, 8.082, 10.14], [-1.505, 6.876, 10.14], [-7.524, 6.876, 10.14], [4.514, 6.876, 10.14], [-3.009, 10.315, 10.14], [3.009, 3.438, 10.14], [-3.009, 3.438, 10.14], [-6.019, 10.315, 10.14], [-0.0, 3.438, 10.14], [-6.019, 3.438, 10.14], [-0.959, 9.109, 10.14], [-6.978, 9.109, 10.14], [-0.959, 2.233, 10.14], [-5.06, 10.315, 11.361], [0.958, 3.439, 11.361], [-5.061, 3.439, 11.363], [-5.473, 6.875, 11.361], [-11.491, 6.876, 11.363], [0.546, 6.876, 11.362], [-2.396, 10.31, 12.403], [-8.415, 10.315, 12.392], [-2.397, 3.432, 12.403], [-2.118, 6.87, 12.403], [-8.131, 6.873, 12.401], [3.9, 6.879, 12.406], [-1.486, 10.309, 13.662], [-7.503, 10.313, 13.649], [-1.483, 3.435, 13.659], [-4.029, 8.067, 13.658], [-10.04, 8.071, 13.661], [1.984, 8.065, 13.675], [-0.492, 9.117, 13.684], [-6.508, 9.121, 13.666], [-0.487, 2.243, 13.681], [-6.512, 4.627, 13.68], [-6.511, 11.507, 13.672], [-0.49, 4.628, 13.676], [-4.446, 10.313, 13.532], [1.577, 3.437, 13.526], [-4.445, 3.433, 13.541], [-6.089, 6.874, 13.535], [5.949, 6.876, 13.553], [-0.078, 6.87, 13.543], [-3.036, 6.874, 13.655], [-9.05, 6.877, 13.653], [2.978, 6.873, 13.653], [-4.021, 12.559, 13.67], [1.988, 5.68, 13.667], [-4.03, 5.681, 13.676], [-2.054, 6.876, 14.817], [-8.061, 6.884, 14.811], [3.962, 6.872, 14.814], [-2.478, 10.303, 14.816], [-8.492, 10.309, 14.804], [-2.472, 3.436, 14.814], [4.698, 9.967, 17.59], [9.399, 13.73, 17.546], [7.921, 10.536, 17.571], [2.928, 12.672, 17.462], [1.464, 9.493, 17.504], [6.176, 13.211, 17.505], [-0.347, 12.14, 17.484], [4.245, 15.813, 17.52], [-2.246, 14.751, 17.48], [-3.606, 11.581, 17.42], [1.002, 15.276, 17.398], [-5.435, 14.215, 17.28], [-0.866, 17.917, 17.431], [6.147, 11.374, 20.403], [4.727, 8.198, 20.583], [9.399, 11.91, 20.554], [4.261, 14.019, 20.46], [2.892, 10.844, 20.442], [7.504, 14.535, 20.388], [1.036, 13.504, 20.297], [-0.344, 10.324, 20.399], [-0.792, 16.165, 20.381], [-2.19, 12.985, 20.5], [2.432, 16.699, 20.402], [-4.058, 15.604, 20.399], [-5.429, 12.486, 20.14], [7.134, 12.375, 23.673], [5.746, 9.201, 23.673], [4.356, 6.027, 23.673], [5.282, 15.02, 23.673], [3.894, 11.846, 23.673], [2.505, 8.672, 23.673], [2.042, 14.491, 23.673], [0.653, 11.317, 23.673], [0.19, 17.135, 23.673], [-1.199, 13.962, 23.673], [-2.588, 10.788, 23.673], [-3.051, 16.606, 23.673], [-4.44, 13.433, 23.673], [4.048, 9.906, 26.533], [8.678, 13.609, 26.533], [7.289, 10.435, 26.533], [2.196, 12.551, 26.533], [0.807, 9.378, 26.533], [5.437, 13.08, 26.533], [-1.045, 12.022, 26.533], [3.585, 15.725, 26.533], [-2.897, 14.667, 26.533], [-4.286, 11.493, 26.533], [0.344, 15.196, 26.533], [-6.138, 14.138, 26.533], [-1.508, 17.841, 26.533]]}, "structure_relaxed_by_DFT": {"cell_angstrom": [[6.019, 6.876, 0.0], [-12.038, 6.876, 0.0], [0.0, 0.0, 32.033]], "elements": ["O", "O", "O", "O", "O", "O", "P", "P", "P", "O", "O", "O", "O", "O", "O", "O", "O", "O", "Y", "Y", "Y", "Y", "Y", "Y", "P", "P", "P", "O", "O", "O", "O", "O", "O", "O", "O", "O", "O", "O", "O", "O", "O", "O", "P", "P", "P", "O", "O", "O", "O", "O", "O", "O", "O", "O", "Y", "Y", "Y", "Y", "Y", "Y", "P", "P", "P", "O", "O", "O", "O", "O", "O", "O", "O", "O", "O", "O", "O", "O", "O", "O", "P", "P", "P", "O", "O", "O", "O", "O", "O", "O", "O", "O", "Y", "Y", "Y", "Y", "Y", "Y", "P", "P", "P", "O", "O", "O", "O", "O", "O", "O", "O", "O", "Pb", "Pb", "Pb", "Pb", "Pb", "Pb", "Pb", "Pb", "Pb", "Pb", "Pb", "Pb", "Pb", "Pb", "Pb", "Pb", "Pb", "Pb", "Pb", "Pb", "Pb", "Pb", "Pb", "Pb", "Pb", "Pb", "Pb", "Pb", "Pb", "Pb", "Pb", "Pb", "Pb", "Pb", "Pb", "Pb", "Pb", "Pb", "Pb", "Pb", "Pb", "Pb", "Pb", "Pb", "Pb", "Pb", "Pb", "Pb", "Pb", "Pb", "Pb", "Pb"], "positions_angstrom": [[-2.498, 10.314, 5.5], [-8.517, 10.314, 5.5], [-2.498, 3.437, 5.5], [-2.018, 6.876, 5.5], [-8.037, 6.876, 5.5], [4.0, 6.876, 5.5], [-1.488, 10.315, 6.621], [-7.507, 10.315, 6.621], [-1.488, 3.439, 6.621], [-4.031, 8.064, 6.608], [-10.05, 8.064, 6.608], [1.987, 8.064, 6.608], [-0.482, 9.127, 6.607], [-6.501, 9.127, 6.607], [-0.482, 2.251, 6.607], [-6.502, 4.627, 6.606], [-6.502, 11.503, 6.606], [-0.484, 4.627, 6.606], [-4.421, 10.315, 6.745], [1.598, 3.438, 6.745], [-4.421, 3.438, 6.745], [-6.113, 6.877, 6.743], [5.924, 6.877, 6.743], [-0.094, 6.877, 6.743], [-3.027, 6.876, 6.622], [-9.046, 6.876, 6.622], [2.992, 6.876, 6.622], [-4.032, 12.565, 6.609], [1.987, 5.688, 6.609], [-4.032, 5.688, 6.609], [-2.133, 6.876, 7.91], [-8.152, 6.876, 7.91], [3.885, 6.876, 7.91], [-2.38, 10.314, 7.911], [-8.399, 10.314, 7.911], [-2.38, 3.438, 7.911], [-5.48, 6.876, 8.936], [-11.499, 6.876, 8.936], [0.538, 6.876, 8.936], [-5.053, 10.316, 8.935], [0.966, 3.439, 8.935], [-5.053, 3.439, 8.935], [-4.514, 6.876, 10.14], [-10.533, 6.876, 10.14], [1.505, 6.876, 10.14], [-6.978, 4.644, 10.14], [-6.978, 11.52, 10.14], [-0.959, 4.644, 10.14], [-9.574, 5.671, 10.14], [2.463, 5.671, 10.14], [-3.556, 5.671, 10.14], [-3.556, 8.082, 10.14], [-9.574, 8.082, 10.14], [2.463, 8.082, 10.14], [-1.505, 6.876, 10.14], [-7.524, 6.876, 10.14], [4.514, 6.876, 10.14], [-3.009, 10.315, 10.14], [3.009, 3.438, 10.14], [-3.009, 3.438, 10.14], [-6.019, 10.315, 10.14], [0.0, 3.438, 10.14], [-6.019, 3.438, 10.14], [-0.959, 9.109, 10.14], [-6.978, 9.109, 10.14], [-0.959, 2.233, 10.14], [-5.051, 10.317, 11.342], [0.964, 3.436, 11.347], [-5.051, 3.438, 11.344], [-5.484, 6.873, 11.34], [-11.501, 6.877, 11.342], [0.539, 6.875, 11.344], [-2.418, 10.316, 12.341], [-8.439, 10.322, 12.352], [-2.412, 3.43, 12.364], [-2.093, 6.845, 12.338], [-8.125, 6.88, 12.35], [3.909, 6.871, 12.354], [-1.494, 10.306, 13.589], [-7.506, 10.313, 13.594], [-1.492, 3.435, 13.619], [-4.012, 8.076, 13.528], [-10.046, 8.07, 13.601], [1.99, 8.067, 13.597], [-0.502, 9.116, 13.588], [-6.517, 9.12, 13.585], [-0.5, 2.242, 13.638], [-6.526, 4.627, 13.598], [-6.513, 11.504, 13.61], [-0.501, 4.628, 13.623], [-4.45, 10.312, 13.536], [1.566, 3.435, 13.563], [-4.451, 3.436, 13.555], [-6.092, 6.878, 13.554], [5.943, 6.87, 13.554], [-0.079, 6.874, 13.555], [-3.034, 6.876, 13.576], [-9.058, 6.874, 13.595], [2.975, 6.871, 13.598], [-4.021, 12.552, 13.586], [1.988, 5.676, 13.605], [-4.024, 5.682, 13.602], [-2.071, 6.9, 14.749], [-8.086, 6.874, 14.762], [3.945, 6.87, 14.766], [-2.473, 10.296, 14.752], [-8.474, 10.307, 14.764], [-2.475, 3.44, 14.778], [4.494, 9.512, 17.556], [9.42, 13.327, 17.518], [7.755, 10.061, 17.359], [2.946, 12.289, 17.447], [1.227, 9.073, 17.07], [6.149, 12.848, 17.042], [-0.39, 11.866, 16.932], [4.011, 15.387, 17.596], [-2.244, 14.463, 17.66], [-3.607, 11.286, 17.434], [0.922, 14.859, 16.743], [-5.448, 13.86, 16.97], [-0.919, 17.48, 17.347], [6.028, 11.382, 19.93], [4.448, 8.154, 20.594], [9.23, 11.927, 20.618], [3.997, 13.996, 20.618], [2.779, 10.941, 20.521], [7.205, 14.504, 19.896], [0.805, 13.574, 19.65], [-0.377, 10.432, 19.89], [-0.946, 16.187, 20.484], [-2.362, 12.926, 20.642], [2.334, 16.754, 20.46], [-4.268, 15.591, 20.343], [-5.615, 12.482, 19.828], [7.305, 12.591, 23.494], [5.916, 9.417, 23.494], [4.527, 6.244, 23.494], [5.453, 15.236, 23.494], [4.064, 12.062, 23.494], [2.675, 8.888, 23.494], [2.212, 14.707, 23.494], [0.823, 11.533, 23.494], [0.36, 17.352, 23.494], [-1.029, 14.178, 23.494], [-2.418, 11.004, 23.494], [-2.881, 16.823, 23.494], [-4.27, 13.649, 23.494], [4.218, 10.123, 26.355], [8.848, 13.825, 26.355], [7.459, 10.652, 26.355], [2.366, 12.768, 26.355], [0.977, 9.594, 26.355], [5.607, 13.296, 26.355], [-0.875, 12.238, 26.355], [3.755, 15.941, 26.355], [-2.727, 14.883, 26.355], [-4.116, 11.71, 26.355], [0.514, 15.412, 26.355], [-5.968, 14.354, 26.355], [-1.338, 18.057, 26.355]]}, "run_times": ["search of a film's placings with PET-MAD (160 atoms): 303 s on 16 vCPUs (AMD EPYC).", "r²SCAN+rVV10 relaxation of a slab, 5 runs (52 to 160 atoms): 82 to 881 s each on 16 vCPUs (AMD EPYC, Intel Xeon).", "r²SCAN+rVV10 levels of a slab (160 atoms): 83 s on 16 vCPUs (AMD EPYC)."]}